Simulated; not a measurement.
{"property": "binding energies and charge levels of a defect pair", "host": "β-Si₃N₄", "formula": "Si3N4", "space_group": "P6_3/m", "defect": "B on a site of Si next to Ge on a site of Si", "symbol": "B_Si–Ge_Si", "method": "The defects' values and the gaps are calculated by DFT, and not measured. The main ones are the hybrid HSE06's, with PBE0's and r²SCAN's beside them where those were obtained. The program is the DFT code, a plane-wave PAW code, at 420 eV, with one mean-value k-point in each supercell. In every functional the cell is held at r²SCAN's lattice, and the host's sites and the distances between them are r²SCAN's. At each charge r²SCAN relaxed many starts in the small cell (sites, bonds made or broken, spins and random moves), and the best of those in the main cell. HSE06 then relaxed the best few at the charges that might be stable, with further starts where a carrier might settle on one atom. PBE0, whose gap is wider, relaxed HSE06's lowest states again. Charged cells have Kumagai and Oba's correction (Phys. Rev. B 89, 195205), by our own code, with the static permittivity. Band edges are the perfect crystal's in the same functional, a hybrid's from a coarse mesh plus r²SCAN's change to a fine one, and they aren't shifted to the measured gap. As a check of the size, r²SCAN's lowest structures were relaxed again in the large cell. There is no spin–orbit coupling, dispersion term or vibrational energy. Each run's spin is collinear and fixed. Open shells with no net spin were tried only on dangling bonds in a covalent crystal, or where some moments had turned over by themselves. Holes on separate anions were mostly tried only with parallel spins, so their net spin is undecided.", "known_error": "Against 60 measured levels of pairs, most of them in Si and none a deep one in an oxide, this method's HSE06 missed by 0.09 eV on average and by at most 0.42, so close levels or spins may be in the wrong order, and 14 of the 60 came out metastable or at or beyond a band's edge. Against 18 measured binding energies HSE06 missed by 0.21 eV on average and by at most 0.74, nearly always binding too strongly. Other functionals' values weren't checked against measurements. Levels in wide-gap oxides and nitrides are probably less sure, since they move with the share of exact exchange. The large cell moved about 95% of r²SCAN's levels and bindings by 0.09 eV or less, though it tends to move a layered host's further. Searching 61 defects again, with three times the random moves, found a lower state in HSE06 for 5 of them, by 0.2 to 0.5 eV, and at 7 of 183 stable charges.", "definitions": "The two parts are nearest neighbours of their kinds of site, and an interstitial lies beside its partner or on an atom beside it. A binding energy is the separate parts' energy less the pair's, so it's positive where they attract. At a fixed charge the parts share it in the cheapest way that their counted states allow, which may leave a hole (h⁺) or an electron (e⁻) to the crystal. At a given Fermi level each has its own stable charge, and electrons come and go at that level. A neutral defect is the lowest of its neutral state and its charged ones with their carriers given to the crystal, at the band's edge or self-trapped. Each charge has the lowest sites, shape and spin that were found for it, so a level may join states on unlike sites. Levels are thermodynamic. Stable charges, structures and unlabelled values are HSE06's. A level at or just beyond an edge is of a localised state, and may lie inside the real gap, above all where HSE06's is too narrow. Another functional's values are for the same charges, from its own valence band, and may lie outside its own gap. They're left out where no such state was obtained in it, or its lowest isn't counted. A state isn't counted if a carrier has over 30% of its weight spread on the far half of the atoms, so shallow, hydrogen-like levels are missing, and such a donor or acceptor shows as charged across the gap. Nor is one in which the host breaks down at an extreme charge, by joining its anions with more holes than the parts bring or by further atoms leaving their sites, though most that have a milder charge's shape do count, as do most pairs with v_O at +2. Such states weren't searched in full. A state's energy is its cell's less the perfect cell's, with its electrons exchanged at the valence band's top and no reservoir for its atoms. Its nearest atoms are in Å from its middle. An atom's moment is the spin in its share of the cell, which can be a neighbour's dangling bond's. A small v is a vacancy.", "notes_with_values_in_HSE06_unless_they_name_another_method": ["Some of these results are doubtful; see the notes after them."], "band_gap_eV": {"HSE06": 5.78, "PBE0": 6.54, "r2SCAN": 4.99}, "binding_energies": {"at_fixed_charge": [{"reaction": "B_Si(0) + Ge_Si(0) → B_Si–Ge_Si(0)", "binding_eV": {"HSE06": 0.16, "PBE0": 0.16, "r2SCAN": 0.16, "r2SCAN_in_the_large_cell": 0.16}}, {"reaction": "B_Si(-1) + Ge_Si(0) → B_Si–Ge_Si(-1)", "binding_eV": {"HSE06": 0.12, "PBE0": 0.12, "r2SCAN": 0.12, "r2SCAN_in_the_large_cell": 0.11}}, {"reaction": "B_Si(-1) + Ge_Si(-2) → B_Si–Ge_Si(-3)", "binding_eV": {"HSE06": -0.75, "PBE0": -0.75, "r2SCAN": -0.74, "r2SCAN_in_the_large_cell": -0.76}}], "by_fermi_level_in_HSE06": [{"fermi_level": "the valence band's top", "reaction": "B_Si(0) + Ge_Si(0) → B_Si–Ge_Si(0)", "binding_eV": {"HSE06": 0.16}}, {"fermi_level": "mid-gap", "reaction": "B_Si(-1) + Ge_Si(0) → B_Si–Ge_Si(-1)", "binding_eV": {"HSE06": 0.12}}, {"fermi_level": "the conduction band's bottom", "reaction": "B_Si(-1) + Ge_Si(-2) → B_Si–Ge_Si(-3)", "binding_eV": {"HSE06": -0.75}}], "between_neutral_defects_in_HSE06": {"binding_eV": {"HSE06": 0.16}, "with_their_carriers_in_the_crystal": []}, "further_apart_in_r2SCAN": {"charge": -1, "about": "Some pairings beyond nearest neighbours, on the nearest pair's kinds of site, each relaxed once at its spin, with no search. A negative energy means that it's bound more strongly.", "pairings": [{"sites_apart_Å": 3.89, "energy_above_the_nearest_pair_eV": {"r2SCAN": 0.11}}]}}, "stable_charges_in_HSE06": [0, -1, -3], "charge_transition_levels": [{"transition": "(0/-1)", "above_valence_band_eV": {"HSE06": 0.85, "PBE0": 1.23, "r2SCAN": 0.38, "r2SCAN_in_the_large_cell": 0.38}, "below_conduction_band_in_HSE06_eV": 4.92}, {"transition": "(-1/-3)", "above_valence_band_eV": {"HSE06": 5.18, "PBE0": 5.56, "r2SCAN": 4.46, "r2SCAN_in_the_large_cell": 4.47}, "below_conduction_band_in_HSE06_eV": 0.6}], "levels_of_metastable_charges_between": [{"transition": "(-2/-3)", "above_valence_band_eV": {"HSE06": 4.4, "r2SCAN": 3.66}, "below_conduction_band_in_HSE06_eV": 1.38}], "parts_alone": {"B_Si": {"stable_charges_in_HSE06": [0, -1], "charge_transition_levels": [{"transition": "(0/-1)", "above_valence_band_eV": {"HSE06": 0.81, "PBE0": 1.18, "r2SCAN": 0.34, "r2SCAN_in_the_large_cell": 0.33}, "below_conduction_band_in_HSE06_eV": 4.97}]}, "Ge_Si": {"stable_charges_in_HSE06": [0, -2], "charge_transition_levels": [{"transition": "(0/-2)", "above_valence_band_eV": {"HSE06": 4.74, "PBE0": 5.13, "r2SCAN": 4.03, "r2SCAN_in_the_large_cell": 4.03}, "below_conduction_band_in_HSE06_eV": 1.03}], "levels_of_metastable_charges_between": [{"transition": "(0/-1)", "above_valence_band_eV": {"HSE06": 5.65, "r2SCAN": 4.94}, "below_conduction_band_in_HSE06_eV": 0.13}, {"transition": "(-1/-2)", "above_valence_band_eV": {"HSE06": 3.84, "r2SCAN": 3.12}, "below_conduction_band_in_HSE06_eV": 1.94}]}}, "states": [{"method": "HSE06", "charge": 1, "stable_for_fermi_levels_eV": null, "net_spin_μB": 0, "structure": "One Ge lies on a 4-fold site of Si, with 4 N at 1.82 to 1.85 Å. One B lies on a 4-fold site of Si, with 4 N at 1.60 to 1.61 Å. Those two atoms are 2.96 Å apart.", "energy_eV": {"HSE06": -3173.065}, "of_which_Kumagai_Oba_correction_eV": 0.105}, {"method": "HSE06", "charge": 0, "stable_for_fermi_levels_eV": [0.0, 0.85], "net_spin_μB": 1, "structure": "One B lies on a 4-fold site of Si, with 4 N at 1.58 to 1.69 Å. One Ge lies on a 4-fold site of Si, with 4 N at 1.81 to 1.89 Å. Those two atoms are 3.06 Å apart. Its largest moments, in μB, are 0.74 on N.", "energy_eV": {"HSE06": -3173.655}, "of_which_Kumagai_Oba_correction_eV": 0, "nearest_atoms": ["B 1.52 -0.17 0.00", "Ge -1.52 0.17 0.00", "N 2.22 -0.64 1.34", "N 2.22 -0.64 -1.33", "N 1.22 1.39 0.00", "N 0.01 -0.93 0.00", "N -1.60 1.13 -1.53", "N -1.60 1.13 1.53", "N -2.98 -0.94 0.00"], "next_state_found": {"method": "HSE06", "higher_by_eV": {"HSE06": 0.08}, "net_spin_μB": 1, "structure": "One B lies on a 4-fold site of Si, with 4 N at 1.55 to 1.76 Å. One Ge lies on a 4-fold site of Si, with 4 N at 1.81 to 1.84 Å. Those two atoms are 2.85 Å apart. Its largest moments, in μB, are 0.73 on N and 0.10 on N."}}, {"method": "HSE06", "charge": -1, "stable_for_fermi_levels_eV": [0.85, 5.18], "net_spin_μB": 0, "structure": "One B lies on a 4-fold site of Si, with 4 N at 1.58 to 1.63 Å. One Ge lies on a 4-fold site of Si, with 4 N at 1.80 to 1.86 Å. Those two atoms are 2.89 Å apart.", "energy_eV": {"HSE06": -3172.805}, "of_which_Kumagai_Oba_correction_eV": 0.224, "nearest_atoms": ["B 1.44 -0.18 0.00", "Ge -1.44 0.18 0.00", "N 0.02 -0.88 0.00", "N 2.21 -0.59 1.35", "N 2.21 -0.59 -1.35", "N 1.21 1.43 0.00", "N -1.59 1.17 -1.53", "N -1.59 1.17 1.53", "N -2.96 -0.87 0.00"], "next_state_found": {"method": "HSE06", "higher_by_eV": {"HSE06": 0.04}, "net_spin_μB": 0, "structure": "One B lies on a 4-fold site of Si, with 4 N at 1.59 to 1.63 Å. One Ge lies on a 4-fold site of Si, with 4 N at 1.81 to 1.85 Å. Those two atoms are 2.85 Å apart."}}, {"method": "HSE06", "charge": -2, "stable_for_fermi_levels_eV": null, "net_spin_μB": 1, "structure": "One B lies on a 4-fold site of Si, with 4 N at 1.49 to 1.64 Å. One Ge lies on a 4-fold site of Si, with 4 N at 1.87 to 1.95 Å. Those two atoms are 2.94 Å apart. Its largest moments, in μB, are 0.30 on Ge, 0.17 on N and 0.15 on N.", "energy_eV": {"HSE06": -3166.846}, "of_which_Kumagai_Oba_correction_eV": 0.846}, {"method": "HSE06", "charge": -3, "stable_for_fermi_levels_eV": [5.18, 5.78], "net_spin_μB": 0, "structure": "One B lies on a 4-fold site of Si, with 4 N at 1.53 to 1.66 Å. One Ge lies between the sites, with 3 N at 1.90 to 2.06 Å. A 4-fold site of Si is empty, 3.12 Å from the B and 1.63 Å from the Ge. Those two atoms are 2.76 Å apart.", "energy_eV": {"HSE06": -3162.447}, "of_which_Kumagai_Oba_correction_eV": 1.909, "nearest_atoms": ["B 0.62 -1.52 -0.93", "Ge -0.97 0.28 0.43", "N 0.65 -0.71 0.37", "N 1.89 -2.45 -0.98", "N 0.56 -0.57 -2.28", "N -0.74 -2.47 -0.96", "N -0.64 1.60 1.98", "N -0.65 1.63 -0.99", "N 2.04 1.96 0.51"]}, {"method": "HSE06", "charge": -4, "stable_for_fermi_levels_eV": null, "net_spin_μB": 1, "structure": "One B lies on a 4-fold site of Si, with 4 N at 1.54 to 1.67 Å. One Ge lies between the sites, with 3 N at 1.90 to 2.08 Å. A 4-fold site of Si is empty, 3.11 Å from the B and 1.61 Å from the Ge. Those two atoms are 2.76 Å apart. Its largest moments, in μB, are 0.25 on Si, 0.24 on Si and 0.10 on N.", "energy_eV": {"HSE06": -3155.607}, "of_which_Kumagai_Oba_correction_eV": 3.296}], "search": {"charges_tried": [-5, -4, -3, -2, -1, 0, 1, 2, 3], "r2SCAN_relaxations_in_the_small_cell": 474, "r2SCAN_relaxations_in_the_main_cell": 43, "HSE06_relaxations": 23}, "host_crystal": {"lattice": "relaxed in r²SCAN", "primitive_cell_Å": ["0.0000 0.0000 -2.9056", "3.8027 -6.5865 0.0000", "-7.6055 0.0000 0.0000"], "atoms_Å": ["Si -4.0126 -3.9121 -2.1792", "Si 0.2099 -2.6744 -0.7264", "Si 1.3817 -5.4311 -0.7264", "Si -5.1844 -1.1554 -2.1792", "Si -2.2112 -1.5190 -2.1792", "Si -1.5916 -5.0676 -0.7264", "N -3.8027 -2.1955 -2.1792", "N 0.0000 -4.3910 -0.7264", "N -2.4278 -4.6168 -2.1792", "N -1.3750 -1.9697 -0.7264", "N -4.8211 -4.4109 -0.7264", "N 1.0184 -2.1756 -2.1792", "N 1.4094 -6.3806 -2.1792", "N -5.2121 -0.2059 -0.7264"], "static_permittivity_in_r2SCAN_xx_yy_zz": [7.7, 7.7, 7.7], "supercells": {"small": {"atoms": 84, "nearest_image_Å": 9.6}, "main": {"atoms": 168, "nearest_image_Å": 13.2, "matrix": [[0, 2, 1], [0, 1, -1], [-4, -1, 0]], "k_point": [0.105, -0.188, -0.292]}, "large": {"atoms": 336, "nearest_image_Å": 16.3}}}, "notes_on_the_results": {"notes_with_values_in_HSE06_unless_they_name_another_method": ["B_Si–Ge_Si(-3) has more electrons than such parts usually hold, near the conduction band, so some may be the host's own."]}, "run_times": ["search of many r²SCAN relaxations, four at a time, in the small cell, 12 runs (84 atoms): 532 to 1,149 s each on 16 vCPUs (AMD EPYC, Intel Xeon).", "r²SCAN relaxation, in the main cell, 45 runs: 41 to 128 s each on 8 vCPUs (AMD EPYC, Intel Xeon).", "HSE06 band edges, in the primitive cell (14 atoms): 13 s on 32 vCPUs (AMD EPYC).", "r²SCAN band edges, in the primitive cell, 2 runs (14 atoms): 4 to 16 s each on 32 vCPUs (AMD EPYC).", "HSE06 relaxation, in the main cell, 24 runs: 5 to 25 s each on one H100.", "r²SCAN relaxation, in the large cell: 35 s on 32 vCPUs (AMD EPYC).", "r²SCAN relaxation, in the large cell, 3 runs: 6 to 7 s each on one H100.", "PBE0 relaxation, in the main cell, 4 runs: 5 to 9 s each on one H100.", "PBE0 band edges, in the primitive cell (14 atoms): 11 s on 32 vCPUs (AMD EPYC)."]}